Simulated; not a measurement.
{"formula": "Ta5Al3C", "space_group": "P6_3/mcm", "property": "surface energy and work function", "of": {"face": "(0 0 0 1)", "termination": "half a plane of Ta2C, with Ta3Al3 at 1.33 Å beneath it as cut"}, "method": {"name": "r²SCAN on a slab", "program": "dft", "known_error": "In our r²SCAN tests, work functions were 0.2 eV too low on average and up to 0.7 (37 faces of 16 crystals), and five elements' mean surface energies within 21% of measurement; compounds' are untested."}, "notes": ["The surface stress is rough: in our test on one face of a metal, it went from 0.8 to 1.9 N/m with the mesh and the thickness.", "The cut leaves half of one plane on each side, and a face that ends in a whole plane can have very different values.", "The cut breaks 26.8 Ta–Ta (2.66 to 3.33 Å), 23.0 Ta–Al (2.70 to 2.99 Å), 5.7 Al–Al (3.01 Å) and 5.7 Ta–C (2.24 Å) bonds per nm², for the two new faces together.", "The slab is bare and stoichiometric. A learned potential (PET-OMat) chose its cut and starting positions, from which r²SCAN relaxed it. A reconstruction may have been missed, and no other thickness was tried.", "The values leave out spin–orbit coupling."], "caution": "Some of these results are doubtful; see the notes after them.", "structure": {"cell": {"a": 7.762, "c": 5.315}, "sites": [["Ta", "4d", "1/3", "2/3", 0], ["Ta", "6g", 0.2323, 0, 0.25], ["Al", "6g", 0.5914, 0, 0.25], ["C", "2b", 0, 0, 0]], "relaxed_in": "r²SCAN", "starting_structure": "a calculated one from the Materials Project", "slab": {"atoms": 72, "thickness_A": 10.6, "surface_cell": {"a": 7.76, "b": 13.44, "gamma": 90.0}}}, "values": {"surface_energy_J_per_m2": 2.83, "work_function_eV": 3.66, "tensile_surface_stress_averaged_over_directions_N_per_m": 1.6, "outer_atoms_move_out_from_slab_middle_A": {"Ta": -0.08, "C": -0.95}}, "ground_state": {"method": "r²SCAN", "program": "dft", "energy_above_hull_meV_per_atom": 42, "magnetic_order": "none"}, "notes_on_the_results": {"notes": ["Relaxing forms new C–C bonds of 1.57 Å.", "It moves C atoms by up to 1.0 Å, so the values are of a face that has rearranged, and may no longer end as it was cut.", "Another cut of this face gives 2.87 J/m², as the mean of its two sides."]}, "run_times": {"this_property": ["The learned potential PET-OMat, first guess at the structure, which DFT may not use (18 atoms): 11 s on 4 vCPUs (AMD EPYC).", "The learned potential PET-OMat, screening and relaxations of candidate slabs, 3 runs (at most 112 atoms): from 62 s (1 face) to 3.8 min (12 faces) on 16 vCPUs, summing to 6.7 min.", "r²SCAN relaxation in a fixed cell, 2 runs (cell with vacuum): 15 s (36 atoms, 35 k-points, 4 steps) and 3.5 min (54 atoms, 20 k-points, 13 steps) on 16 vCPUs (AMD EPYC).", "r²SCAN single point, 2 runs (cell with vacuum): 3 s (36 atoms, 77 k-points) and 6 s (54 atoms, 42 k-points) on one H100 GPU.", "r²SCAN single point (18 atoms, 770 k-points): 2.5 min on 4 vCPUs (Intel Xeon Platinum 8375C).", "r²SCAN single point (18 atoms, 672 k-points): 41 s on 16 vCPUs (Intel Xeon).", "r²SCAN relaxation in a fixed cell, 4 runs (cell with vacuum): from 22 s (36 atoms, 25 k-points, 6 steps) to 9.1 min (108 atoms, 15 k-points, 12 steps) on 16 vCPUs (Intel Xeon), summing to 22 min.", "r²SCAN single point, 7 runs: from 10 s (18 atoms, 637 k-points) to 6.3 min (108 atoms, 28 k-points, cell with vacuum) on 16 vCPUs (Intel Xeon), summing to 15 min.", "Together these used 13 vCPU-hours and 9 s of an H100.", "These runs were for 6 cuts of its faces together."]}}